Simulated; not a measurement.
{"formula": "CuCoSe4", "space_group": "P2/m", "property": "band gap", "method": {"name": "HSE06, without phonons or spin–orbit coupling", "program": "dft", "known_error": "In our tests HSE06 closed several narrow gaps, of up to 0.3 eV, and an optical one of 0.75 eV. A zero can also be false where the real crystal has a lower symmetry."}, "notes": ["The calculation keeps the crystal's symmetry, so it could miss a gap that needs orbitals or charges to order, or atoms to pair.", "The remaining notes are on the crystal's structure and ground state.", "r²SCAN puts Cu's and Ag's filled d levels too high, so such a compound's gap is typically 0.6 to 1.1 eV too narrow, and can close."], "structure": {"cell": {"a": 4.883, "b": 3.558, "c": 6.715, "beta": 92.64}, "sites": [["Cu", "1a", 0, 0, 0], ["Co", "1f", 0, 0.5, 0.5], ["Se", "2m", 0.2878, 0, 0.3927], ["Se", "2n", 0.2021, 0.5, 0.8277]], "relaxed_in": "r²SCAN", "starting_structure": "a guess, made by putting other elements into a known structure and scaling its cell"}, "values": {"band_gap_eV": 0.0}, "ground_state": {"method": "r²SCAN", "program": "dft", "energy_above_hull_meV_per_atom": 13, "band_gap_eV": 0.0, "magnetic_order": "none"}, "notes_on_the_results": {"notes": ["The valence and conduction bands overlap, by at least 0.04 eV."]}, "run_times": {"this_property": ["HSE06 single point with band energies (6 atoms, 128 k-points, bands at 10 k-points): 17 s on 16 vCPUs (AMD EPYC).", "HSE06 single point (6 atoms, 128 k-points): 15 s on 16 vCPUs (AMD EPYC).", "Together these used 8.5 vCPU-minutes."]}}